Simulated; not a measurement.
{"formula": "Li4CaCu3F12", "space_group": "Im-3", "property": "relaxed structure and formation energy", "method": {"name": "r²SCAN", "program": "dft", "known_error": "On oxides and halides in our tests, it missed measured formation enthalpies by 0.07 eV per atom and volumes by 1% on average. Its competing phases and elements may have used any of our builds. Put on one zero, their energies agreed within 0.13 meV per atom in nine of ten, but about one magnetic run in fifty ended in another state."}, "notes": ["A learned potential took the relaxation's first steps, and DFT finished it. No distortion of lower symmetry was looked for, except any that an order of spins or orbitals brings, so the crystal may be unstable against one.", "The hull is built from a list of measured and predicted phases of these elements, in the same method. Most of those were relaxed by a learned potential and then loosely by DFT, which in a few left the potential's cell as it was.", "In our tests the cohesive energies of 22 transition metals missed by 0.4 eV per atom on average, and a compound carries its elements' errors in proportion.", "The formation energy is relative to bcc Li, fcc Ca, fcc Cu and F₂ molecules.", "Our list of phases has no other structure of this formula, so none was compared.", "r²SCAN can choose the wrong magnetic order, or give one to a crystal that really has none."], "caution": "Some of these results are doubtful; see the notes after them.", "values": {"formation_energy_eV_per_atom": -2.728, "energy_above_hull_meV_per_atom": 8, "cohesive_energy_eV_per_atom": 4.26, "band_gap_eV": 2.4, "gap_is_direct": false, "least_direct_gap_eV": 2.41, "density_g_per_cm3": 4.11, "volume_Å3_per_atom": 9.83, "magnetic_order": "ferromagnetic", "kind_of_order_is_decided_in_this_method": false, "net_moment_μB_per_formula_unit": 3.0, "dimensions_of_bonding": 3, "is_polar": false, "nearest_neighbours_Å": {"Cu–F": 1.9, "Li–F": 1.96, "Ca–F": 2.57}, "neighbours": {"Li": "6 F at 1.96 Å [LiF₆ octahedron]", "Ca": "12 F at 2.57 Å [CaF₁₂ icosahedron]", "Cu": "4 F at 1.90 Å [CuF₄ square, angles 83 to 97°]", "F": "1 Cu at 1.90 Å, 2 Li at 1.96 Å and 1 Ca at 2.57 Å"}, "shortest_distances_of_other_pairs_Å": {"Li–Ca": 3.17, "Li–Cu": 3.17, "Li–Li": 3.66, "Ca–Cu": 3.66, "Cu–Cu": 3.66}, "lowest_mixture_of_other_formulas": [{"formula": "LiF", "space_group": "Fm-3m", "share_of_atoms": 0.4, "formation_energy_eV_per_atom": -3.171, "structure_is_from": "the Materials Project"}, {"formula": "CuF2", "space_group": "P2_1/c", "share_of_atoms": 0.3, "formation_energy_eV_per_atom": -1.833, "structure_is_from": "the Materials Project"}, {"formula": "CaCuF4", "space_group": "I4/mcm", "share_of_atoms": 0.3, "formation_energy_eV_per_atom": -3.06, "structure_is_from": "the Materials Project"}], "energy_above_that_mixture_meV_per_atom": 8}, "structure": {"cell": {"a": 7.327}, "sites": [["Li", "8c", 0.25, 0.25, 0.25], ["Ca", "2a", 0, 0, 0], ["Cu", "6b", 0, 0.5, 0.5], ["F", "24g", 0, 0.1722, 0.3062]], "relaxed_in": "r²SCAN", "before_relaxation": {"source": "a calculated one from the Alexandria database", "space_group": "Im-3", "cell": {"a": 7.478}, "sites": [["Li", "8c", 0.25, 0.25, 0.25], ["Ca", "2a", 0, 0, 0], ["Cu", "6b", 0, 0.5, 0.5], ["F", "24g", 0, 0.1698, 0.3063]]}}, "notes_on_the_results": {"notes": ["The lowest orders that were compared lie within 1 meV per magnetic atom of each other, so in this method the crystal would order only below about 10 K, if at all, unless other pairs of spins couple more strongly.", "Through its 6 F, Li shares faces with 2 Ca, and corners with 6 Li (Li–F–Li 138°) and 6 Cu. Through its 12 F, Ca shares faces with 8 Li, and edges with 6 Cu. Through its 4 F, Cu shares edges with 2 Ca, and corners with 8 Li.", "The magnetic order is undecided, since the lowest states are too close to rank with confidence.", "The band gap is indirect, from Γ to H. Both edges of the gap belong to the minority spin. The least direct gap within one spin lies at a point near k = (0.29, 0.04, 0.04). Here k is in the reciprocal axes of the conventional cell.", "Without a U, the gap in r²SCAN of a compound with moments on an open d shell can be several times too narrow."]}, "run_times": {"relaxation_and_ground_state": ["The learned potential PET-MAD, first guess at the structure, which DFT may not use (20 atoms): 18 s on 4 vCPUs (AMD EPYC).", "r²SCAN single point, 6 runs: from 9 s (20 atoms, 4×4×4 k-mesh, light settings) to 32 s (20 atoms, 6×6×6 k-mesh, spin-polarised) on 4 vCPUs (Intel Xeon), summing to 1.8 min.", "r²SCAN single point, 3 runs (spin-polarised): from 11 s (40 atoms, 108 k-points) to 17 s (20 atoms, 6×6×6 k-mesh) on 16 vCPUs (Intel Xeon), summing to 41 s.", "r²SCAN relaxation (20 atoms, 4×4×4 k-mesh, spin-polarised, 5 steps): 9 s on 16 vCPUs (Intel Xeon).", "r²SCAN single point with band energies, 2 runs (20 atoms, 6×6×6 k-mesh, spin-polarised): 9 s (bands at 25 k-points) and 12 s (bands at 15 k-points) on 16 vCPUs.", "Together these used 27 vCPU-minutes."]}}